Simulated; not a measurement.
{"formula": "Sn", "space_group": "I4/m", "property": "Bader charges", "method": {"name": "r²SCAN, with Bader's analysis of the density", "program": "our DFT code", "known_error": "In our tests on over 100 crystals, our DFT code's and VASP's mean charges of an element differed by 0.01 e in the median, and by about 0.3 e at most, in perchlorates, where our DFT code's match a calculation with all the electrons."}, "notes": ["Sites are numbered by element in the order of the structure's list, and are given only where an element's atoms differ by 0.05 e or more.", "A Bader charge is not an oxidation state: in a salt it's usually smaller, and in an alloy it also counts how the atoms share the space.", "Our own script averages the atoms' charges, and gives any maximum of the density on a bond between two like atoms of a non-metal or metalloid to those atoms.", "Electrons between the atoms, as in an electride, count as an atom's unless the density has a maximum there.", "The values leave out spin–orbit coupling.", "The remaining notes are on the crystal's structure and ground state.", "r²SCAN puts grey tin, the reference for Sn, about 0.1 eV per atom too far below white tin, the metal (against the real difference in Mehl et al., arXiv:2010.07168). So a metal's formation energy can be about 0.1 eV too high for each Sn atom, as our fit to measured intermetallics also finds, with a wide scatter. That changes its energy above the hull only where elemental Sn is a competing phase."], "caution": "The crystal's structure or ground state is in some doubt; see the notes after the results.", "structure": {"cell": {"a": 11.766, "c": 3.235}, "sites": [["Sn", "8h", 0.1169, 0.3702, 0], ["Sn", "8h", 0.3669, 0.6234, 0]], "relaxed_in": "r²SCAN", "starting_structure": "a calculated one from the Alexandria database"}, "values": {"mean_charges_e": {"Sn": 0.0}, "charges_of_unlike_sites_e": {"Sn1": 0.04, "Sn2": -0.04}, "mean_basin_volumes_Å3": {"Sn": 28.0}}, "ground_state": {"method": "r²SCAN", "program": "our DFT code", "energy_above_hull_meV_per_atom": 183, "magnetic_order": "none"}, "notes_on_the_results": {"notes": ["The remaining notes are on the crystal's structure and ground state.", "Another structure of this formula, a measured one (COD 9008568) in space group Fd-3m, lies 183 meV per atom below the crystal."]}, "run_times": {"this_property": ["Our DFT code, r²SCAN single point with Bader charges (8 atoms, 375 k-points): 36 s on 4 vCPUs (Intel Xeon)."]}}